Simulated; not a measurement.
{"formula": "Zn4(P2S6)3", "space_group": "C2/m", "property": "point defect", "of": {"defect": "N on S's site", "site": ["S", "4i", 0.3966, 0, 0.119]}, "method": {"name": "HSE06 supercell at one k-point, with the atoms held where r²SCAN+rVV10 left them after a search in PBEsol, and corrected for its size", "program": "VASP 6.6.1, with our DFT code for the band gap and the permittivities, and pydefect 0.10.1 for the correction", "known_error": "Only two deep acceptors' levels were checked, which were 0.06 and 0.13 eV deeper than measured."}, "notes": ["Only the nearest neighbours are listed, so longer bonds may be left out.", "The remaining notes are on the crystal's structure and ground state.", "The gap in r²SCAN+rVV10 is typically 20 to 30% too narrow, by our tests."], "caution": "Some of these results are doubtful; see the notes after them.", "values": {"host_band_gap_eV": 2.77, "stable_charges": [1, -1], "transition_levels": [{"charges": "+1/-1", "above_valence_band_eV": 0.9, "below_conduction_band_eV": 1.87}]}, "structure": {"cell": {"a": 18.169, "b": 10.608, "c": 6.531, "beta": 95.74}, "sites": [["Zn", "8j", 0.1255, 0.1738, 0.1751], ["P", "4i", 0.0241, 0, 0.8495], ["P", "4i", 0.2805, 0, 0.1228], ["P", "4i", 0.3751, 0, 0.7923], ["S", "4i", 0.0733, 0, 0.3441], ["S", "4i", 0.2583, 0, 0.7954], ["S", "4i", 0.3966, 0, 0.119], ["S", "8j", 0.0804, 0.1621, 0.829], ["S", "8j", 0.0842, 0.3498, 0.3419], ["S", "8j", 0.2474, 0.3383, 0.7469]], "relaxed_in": "r²SCAN+rVV10", "starting_structure": "a measured one from the Crystallography Open Database"}, "ground_state": {"method": "r²SCAN+rVV10", "program": "our DFT code", "energy_above_hull_meV_per_atom": 0, "magnetic_order": "none"}, "notes_on_the_results": {"notes": ["Charges from +3 to −1 were calculated, in a supercell of 56 atoms whose images lie 10.6 Å apart. There, at one mean-value k-point, away from Γ, VASP relaxed 18 defect structures with PBEsol, and then, with r²SCAN+rVV10, the best at each charge that the defect held. A relaxation stops, often at its first step in the second functional, once it is predicted to gain under 4 meV more in the first or 8 meV in the second, and that gain is counted. One that runs out of steps may have up to 50 meV left. The size correction (after Kumagai and Oba) uses a static permittivity of 4.8 to 7.5 by axis. Of three sites it is on the one that is lowest at a charge of −1, by 0.85 and 0.95 eV in PBEsol. Its other charges were started only there, and on another site its levels may differ. Of the six sites that S has, only three were calculated.", "VASP then ran HSE06 on four of the defect's structures and on the perfect cell, with the atoms held. Those are the states that were stable in r²SCAN or might become so, and the hybrid hasn't tested any other charge. The valence-band top is the perfect cell's highest level, moved by r²SCAN's step from its k-point to the true top, and the gap of 2.8 eV is HSE06's by our DFT code.", "As the Fermi level rises through the gap, the defect's charge goes from +1 to −1. (+1/−1) lies 0.90 eV above the valence-band top and 1.87 eV below the conduction-band bottom. It takes more than one electron at once (negative U), and there the charge 0 lies 0.48 eV higher.", "Counting from the valence-band top, the study from r²SCAN+rVV10's energies, in the same gap, has (+1/−1) at 0.87 eV.", "At a charge of −1, it has 2 P at 1.63 Å, where S had 2 P at 2.12 Å, and lies 0.5 Å off the site. At a charge of +1, it has 2 P at 1.54 to 1.61 Å, where S had 2 P at 2.12 Å, and lies 1.3 Å off the site, and one S atom has moved 1.3 Å away from the defect's site.", "At a charge of +2, HSE06 leaves a force of 0.7 eV/Å, net of any in the perfect cell, on an atom of a localised state that misses being stable by 0.45 eV, so that state might gain up to some tenths of an eV by relaxing.", "HSE06 often makes so wide a gap too narrow, by a few tenths of an eV or, in the widest, by over 2 eV, so levels may lie further from one edge or both than is given, and one just inside the true gap may be missed."]}, "run_times": {"this_property": ["Our DFT code, r²SCAN single point (28 atoms, 24 k-points): 19 s on 4 vCPUs (AMD EPYC).", "Our DFT code, r²SCAN single point (28 atoms, 64 k-points): 10 s on 16 vCPUs (AMD EPYC).", "Our DFT code, r²SCAN single point with band energies, 4 runs (28 atoms): from 8 s (24 k-points, bands at 11 k-points) to 14 s (24 k-points, bands at 47 k-points) on 16 vCPUs (AMD EPYC), summing to 44 s.", "Our DFT code, HSE06 single point with band energies (28 atoms, 30 k-points, bands at 2 k-points): 5.5 min on 32 vCPUs (AMD EPYC).", "Our DFT code, r²SCAN DFPT Γ-point phonons, permittivity and Born charges with their ground state (28 atoms, 30 k-points, further k-points of its own for the field's response): 2.6 min on 16 vCPUs (AMD EPYC).", "pydefect, finite-size charge corrections, 22 runs: 2 to 4 s each on 4 vCPUs (Intel Xeon), summing to 58 s.", "Its runs, timed or not, include those on the perfect crystal, and the semilocal search for the defect's structures."]}}